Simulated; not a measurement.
{"formula": "W3Mo", "space_group": "Fm-3m", "property": "orbital make-up of the electronic states", "method": {"name": "r²SCAN, with Löwdin's projections of the states", "program": "our DFT code", "known_error": "In our tests on 61 crystals, our DFT code and VASP agreed within 0.05 eV on a centre and 1 point on a share nine times in ten, but another choice of orbitals often changes a share by 10 to 60% of itself, and typically moves a centre by 0.1 eV, or by 0.3 for an early metal's d and 0.7 for a metal's p."}, "notes": ["Our DFT code projects the states on free atoms' orbitals, made orthogonal by Löwdin's method, and our own script averages over energy, so counts and shares are approximate.", "A shell's centre is the mean energy of the middle 80% of its filled states, over all its element's atoms, and its marks are the means around their 10% and 90% points. Its count includes its share of the bonds, so a formally empty shell has one too.", "Energies are from the Fermi level, and states are counted down to −17 eV. A shell may have gaps between its marks, so its centre is a mean and needn't be a level. Weight in a distant band can pull a mark far out, and the centre too.", "Densities of states are of both spins, and are converged to about 5%, except beside narrow peaks and in dips. Those at the Fermi level are averaged over about 0.1 eV, so beside a steep edge they take in its tail.", "The rest of the states lies in shells that aren't named, such as most elements' outer s, or in no orbital, as between the atoms. Most metals' empty p shells aren't projected on, so their neighbours' counts and shares take in part of that weight.", "These states are calculated without spin–orbit coupling, which would split W 5d."], "structure": {"cell": {"a": 6.329}, "sites": [["W", "4a", 0, 0, 0], ["W", "8c", 0.25, 0.25, 0.25], ["Mo", "4b", 0.5, 0.5, 0.5]], "relaxed_in": "r²SCAN", "starting_structure": "a calculated one from the Open Quantum Materials Database"}, "values": {"filled_shells": {"W 5d": {"electrons_per_atom": 4.9, "centre_eV": -3.17, "lower_mark_eV": -5.3, "upper_mark_eV": -1.3}, "Mo 4d": {"electrons_per_atom": 5.2, "centre_eV": -3.17, "lower_mark_eV": -5.4, "upper_mark_eV": -1.2}}, "states_at_the_fermi_level_per_eV_per_atom": 0.45, "mean_states_per_eV_per_atom_in_ranges_from_the_fermi_level": {"−1.5 to 0 eV": 0.47, "−0.3 to 0 eV": 0.41, "0 to 0.3 eV": 0.45, "0 to 1.5 eV": 0.72}, "shares_at_the_fermi_level_percent": {"W 5d": 60, "Mo 4d": 27, "the rest": 14}, "states_at_the_fermi_level_per_eV_per_atom_of_its_element": {"W 5d": 0.36, "Mo 4d": 0.48}}, "ground_state": {"method": "r²SCAN", "program": "our DFT code", "energy_above_hull_meV_per_atom": 2, "magnetic_order": "none"}, "notes_on_the_results": {"notes": ["Within 1.5 eV of the Fermi level the density of states, per eV and atom and averaged over about 0.1 eV, is highest (1.08) at the upper end of that range. Within 1.5 eV of the Fermi level it is lowest (0.32) at −0.35 eV."]}, "run_times": {"this_property": ["Our DFT code, r²SCAN single point with density of states (4 atoms, 10×10×10 k-mesh, 18×18×18 k-mesh for the density of states): 11 s on 4 vCPUs (AMD EPYC)."]}}